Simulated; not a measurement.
{"formula": "SrBiO3", "space_group": "R-3", "property": "refractive index and optical absorption", "method": {"name": "r²SCAN by independent particles, moved to HSE06's gap, without excitons, local fields, phonons or spin–orbit coupling", "program": "dft", "known_error": "In our tests on 54 crystals with direct gaps over 1.2 eV, it missed the refractive index measured below the gap by 3% on average, while Abbe numbers were about a quarter too high, and absorption near the edge was often only half the measured."}, "notes": ["The onsets share the error of HSE06's gap. In our tests on 150 semiconductors to which it gave 1 to 4 eV, HSE06 missed the measured gap by 0.3 eV on average, and was up to about 1 eV too narrow in ionic ones.", "Coordinates of k are in the reciprocal axes of the conventional cell."], "caution": "Some of these results are doubtful; see the notes after them.", "structure": {"cell": {"a": 6.104, "c": 14.571}, "sites": [["Sr", "6c", 0, 0, 0.2382], ["Bi", "3a", 0, 0, 0], ["Bi", "3b", 0, 0, 0.5], ["O", "18f", 0.0258, 0.4198, 0.7513]], "relaxed_in": "r²SCAN", "starting_structure": "a guess, made by putting other elements into another crystal's structure, and relaxing or resizing it with learned potentials"}, "values": {"refractive_index_at_long_wavelengths": 2.47, "electronic_permittivity": 6.12, "refractive_index_at_589_nm": 4.3, "refractive_index_at_589_nm_by_polarisation": {"across c": 4.69, "along c": 3.39}, "birefringence_at_long_wavelengths": 0.136, "birefringence_at_589_nm": 1.293, "abbe_number": null, "onset_of_direct_absorption_at_1_per_μm_eV": 2.09, "onset_above_band_gap_eV": 0.77, "onset_of_direct_absorption_at_10_per_μm_eV": 2.1, "direct_absorption_at_589_nm_per_μm": 13, "efficiency_of_an_ideal_solar_cell_0.5_μm_thick_by_direct_absorption_percent": 11.7}, "ground_state": {"method": "r²SCAN", "program": "dft", "energy_above_hull_meV_per_atom": 23, "magnetic_order": "none"}, "notes_on_the_results": {"notes": ["Every transition is moved up by 0.58 eV, which makes the least direct gap 2.09 eV, as in HSE06. The band gap in HSE06 is 1.32 eV, and without phonons nothing is absorbed between the two.", "The transition across r²SCAN's least direct gap, at the zone-boundary point k = (0.5, 0, 0.5), is allowed: its Kane energy 2|p|²/m is 2.00 eV, as a mean over polarisations (2.6 across c and 0.72 along c).", "Up to 9 eV, the mean ε₂, smoothed, has peaks of 11 at 2.3 eV, 3.2 at 4.3 eV and 5.3 at 6.8 eV.", "Light of 589 nm lies above the direct gap, so the index there is the real part of a complex one, which we haven't tested and which can change fast with the wavelength. The mean index doesn't rise from 656 nm to 486, where it is 3.12 and 1.66, so it has no Abbe number.", "Sunlight (AM1.5G) offers 35.4 mA/cm² above the band gap of 1.32 eV, of which a film 500 nm thick on a mirror, with no reflection at its front, absorbs 12.7 by direct transitions. With only the radiative loss of a perfect absorber with that gap, a film's efficiency would be 11.7%. With so indirect a gap a real film also absorbs with a phonon's help, as silicon does, and could be far more efficient.", "Spin–orbit coupling, which is left out, narrows the least direct gap by 0.07 eV, and may move the onsets by as much.", "The remaining notes are on the crystal's structure and ground state.", "The crystal lies 23 meV per atom above another structure of this formula, a measured one (COD 1008815) in space group P2_1/c.", "At its size, the gap in r²SCAN is typically 20 to 40% too narrow, by our tests, and can be under half the real one."]}, "run_times": {"this_property": ["HSE06 single point with band energies (10 atoms, 98 k-points, bands at 5 k-points): 21 s on 16 vCPUs (AMD EPYC).", "r²SCAN single point with independent-particle optics, 2 runs (10 atoms, 6×6×6 k-mesh): 14 s (1 k-point for the optics, 26 empty bands) and 5.2 min (43 empty bands) on 4 vCPUs (AMD EPYC).", "Together these used 27 vCPU-minutes."]}}